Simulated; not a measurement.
{"title": "A matched pair for the selective deposition of Ru: RuO₄, with no inhibitor, on Ru(0001) and on ZrO₂", "precursor": "RuO₄ [ruthenium tetroxide]", "co-reactant": "H₂ [hydrogen]", "series": ["Selective deposition: each precursor, with no inhibitor, on two surfaces. The first is bare Ru(0001), and the second is hydroxylated monoclinic ZrO₂(-111), with 4.5 bridging OH per nm²", "Selective deposition: RuO₄ [ruthenium tetroxide], with no inhibitor, on two surfaces. The first is bare Ru(0001), and the second is each member in turn"], "method": "Plane-wave PAW DFT, on periodic slabs. Learned potentials quenched any glass and proposed the poses and paths, and r²SCAN+rVV10 refined the lowest, so it gives the structures, bond lengths and charges. The other functionals' energies are single points on those structures, with hybrids only where the slab has a gap. A lower pose or path may exist, and only a few sorts of first reaction were searched.", "known_errors": "Such calculations failed our test of whether they predict a measured selectivity. A kinetic rule, which we fixed beforehand, turned their energies into a call of growth on one surface, on the other, or with no selectivity. It was right for 22 of 50 published cases (44%), where always saying “no selectivity” is right for 25. Of the 25 selective cases it got 6 and had 3 backwards, and it called 9 of the other 25 selective. Where all the functionals agreed it was right for 19 of 38. On 24 further cases it got 11, as does that same guess. This tests the slabs, the energies and that rule together, and says nothing of any one energy's accuracy. The simpler comparisons of rates that are given here weren't tested themselves, and neither they nor the methods' agreement should be read as a forecast of whether or where a film grows. Each surface is one small, ideal patch, which is taken to stay as it is. A rate is that of the most reactive site that was found, however scarce, so a face with few such sites can seem as reactive as one with many. Steps, grain boundaries, dirt, later reactions, the precursor's decomposition in the gas and the growth of nuclei are left out, so a ratio of first steps' rates isn't a film's selectivity. This method's transition states missed our check against measurements: r²SCAN+rVV10 put 18 of 19, mostly of small molecules on silicon and metals, lower against the gas than experiments do, and was off by 0.38 eV on average (76% of their mean size, or 3.7 decades in a rate at 250 °C), and rev-vdW-DF2 by 0.30 eV (59%). A second check judged r²SCAN+rVV10's mean errors by pass marks that we fixed beforehand. Its measurements are mostly of small molecules, and its desorptions mostly of weakly bound ones, near 200 K. The 55 free-energy barriers to desorption from metals were 22% off, mostly too high, which passes, but is no better than guessing one value for all (rev-vdW-DF2 was 30% off, mostly too low, and misses). Without Au and Ag r²SCAN+rVV10's error is 32%, which would miss. The 31 on bare oxides and graphite were 18% off, which passes (rev-vdW-DF2 was 29% off, and misses). The 20 prefactors of desorption were 1.5 decades off, mostly too high, which only just passes, but is no better than guessing one value for all. The 16 free-energy barriers to a first reaction on metals were 26% off, mostly too low, which misses (rev-vdW-DF2 was 26% off, mostly too low, and misses). The 14 free-energy barriers to a layer's decomposition on metals were 51% off, mostly too high, which misses, and is no better than guessing one value for all (rev-vdW-DF2 was 50% off, and misses). The worst was four times too high, in a perfect layer that left its fragments no free site, and 3 more layers gave no value. The 10 chances that a precursor reacts at a collision were 4.2 decades off, too high in 8, which misses, and is no better than guessing one value for all (rev-vdW-DF2 was 4.0 decades off, too high in 8, and misses). About half of those references are our estimates from the dose that saturates a face, whereas the calculation is for its best site. The 12 chances that H₂ or CH₄ reacts at a collision with a metal were 1.6 decades off, too high in 12, which passes (rev-vdW-DF2 was 1.0 decades off, too high in 10, and passes). The 43 full layers' densities were 27% off, which misses. On metals the outcome was right for 42 of 43 molecules that react on heating, and 18 of 27 that leave whole, which misses. Another 5 of its slowest cases hadn't ended. No rate was checked for a precursor of Mo, Ru or Hf, on a native oxide, or for any precursor on a layer.", "definitions": "Energies are electronic ones, in eV, with no zero-point term. A binding energy, a top and a reaction energy count from the surface and the molecule apart, and are negative where they lie lower. A reaction's top is its highest saddle, or what stands in for one, and its products may lie higher still. Its barrier is that top above the whole molecule's bound state, as it's given. No barrier was searched between that state and the gas or a path's start, so the desorption barrier is taken as the binding's size. A reaction's values are those of the site where its path was followed, and its product may lie lower at another. A table of the fastest reaction's rates takes each method's own fastest at each temperature. A star marks what is bound to the surface, and ·H a molecule or ligand that has taken up a hydrogen.", "rates": {"about": "Rates are by transition-state theory, from each named method's energies on r²SCAN+rVV10's structures, with a value for each temperature. The spread is the range of the methods' logarithms. rev-vdW-DF2 and optB88-vdW are close kin, so their agreement shows little. Gases are ideal, with their translation, rigid rotation, symmetry number and spin. Calculated vibrations are r²SCAN+rVV10's harmonic ones, of the whole molecule and of the surface's light atoms that it engages. A small imaginary one counts as real, and any under 50 cm⁻¹ is raised to that. Estimated vibrations come from a rule of ours, which turns a gas's rigid motions into soft vibrations and is fitted to calculated ones, so their prefactors are only typical ones. On 919 calculated states, most of them outside that fit, it misses the free energy's thermal part by 12% on average (about 13-fold in a rate at 280 °C), and by far more with bulky ligands, so it's shifted to match a like calculated state where there is one. Where H₂ meets a precursor's fragment, the estimate for a top or an added product is instead the median of the like calculated ones, which misses those by 7% on average. Every site is taken to cover 0.2 nm², to match the calculated one, to ignore its neighbours and to trap each molecule that strikes it while it's empty. Desorption follows from that by detailed balance. “At once” marks a constant over kT/h, about 10¹³ s⁻¹, where this theory fails and no spread is given. A reaction's rate is how fast an unreacted site is converted for good, if that were its only reaction. A product can fall back until its by-product leaves, or until a further step uses it up, which is assumed to take a second. Only the time that a site spends unreacted is counted, so a rate can exceed that step's. An H atom that splits off an arriving molecule on a metal is assumed not to return. The rate includes the wait for a molecule, so it can't exceed the collisions, and methods that all reach that limit may still differ on the barrier. Tunnelling, other conformers and a weakly bound molecule's free gliding are left out, so the spread isn't the whole error. These are single steps on an ideal face, and not rates of growth.", "celsius": [150, 250, 350], "pressures_Pa": {"precursor": 10, "co-reactant": 100}}, "surfaces": {"Ru(0001)": {"is": "bare Ru(0001)", "work_function_eV": {"r²SCAN+rVV10": 5.15}}, "ZrO₂": {"is": "hydroxylated monoclinic ZrO₂(-111), with 4.5 bridging OH per nm²", "note": "Every OH bridges two Zr, whereas half of those on the like face of HfO₂ are terminal, so the two differ in their sites as well as their cation.", "slab's_band_edges_from_the_vacuum_eV": {"r²SCAN+rVV10": {"highest_filled": -6.52, "lowest_empty": -2.09}, "HSE06-D3(BJ)": {"highest_filled": -7.22, "lowest_empty": -1.67}}}}, "precursor_on_the_clean_surfaces": {"Ru(0001)": {"cell": "1.01 nm², 64 atoms before the gas, 3×3 k-points and 540 eV", "doubts": ["Some of these results are doubtful; see the notes after them."], "whole_molecule": {"held_by": "9 bonds between its O and the face's Ru and 1 bond between its Ru and the face's Ru", "shortest_distances_Å": {"its O to the face's Ru": 2.13, "its Ru to the face's Ru": 2.78}, "its_most_stretched_bond": "Ru–O, by 17%", "bader_charge_of_the_bound_molecule_e": -1.9, "binding_energy_eV": {"r²SCAN+rVV10": -4.76, "rev-vdW-DF2": -4.09, "optB88-vdW": -4.15, "spread": "0.67 eV (14%)"}, "vibrations": "calculated", "desorption": {"log10_prefactor_per_second_at_250_C": 16.8, "log10_rate_constant_per_second": {"r²SCAN+rVV10": [-39.2, -28.5, -21.2], "rev-vdW-DF2": [-31.1, -21.9, -15.7], "optB88-vdW": [-31.9, -22.5, -16.2], "spread": [8.1, 6.6, 5.5]}}}, "fastest_reaction_by_r²SCAN+rVV10_at_250_C": {"equation": "RuO₄ → RuO₃* + O*", "doubts": ["Some of these results are doubtful; see the notes after them."], "sort": "scission of its Ru–O bond", "lengths_at_its_top_Å": {"Ru–O, parting": 2.31}, "bader_charge_of_the_gas's_atoms_at_its_end_e": -2.4, "barrier_eV": "Its top lies below the bound state that is given.", "top_eV": {"r²SCAN+rVV10": -5.26, "rev-vdW-DF2": -4.54, "optB88-vdW": -4.56, "spread": "0.72 eV (14%)"}, "reaction_energy_eV": {"r²SCAN+rVV10": -5.64, "rev-vdW-DF2": -4.83, "optB88-vdW": -4.86, "spread": "0.81 eV (14%)"}, "vibrations": "calculated", "notes_on_the_results": {"doubts": ["One of its bonds parts where no saddle was located, so its saddle is that of another stage.", "Its reaction energy is that of a lower form of the product, to which no way was calculated."]}}, "log10_rate_of_the_fastest_reaction_per_site_per_second": {"r²SCAN+rVV10": [4.3, 4.3, 4.2], "rev-vdW-DF2": [4.3, 4.3, 4.2], "optB88-vdW": [4.3, 4.3, 4.2], "spread": [0.0, 0.0, 0.0]}, "notes_on_the_results": {"doubts": ["The search for poses also met a reacted state (RuO₄ → RuO₂* + O* + O*) at about -6.7 eV in r²SCAN+rVV10, below the bound molecule and every product on the surface that is given. No path to it is given, so the molecule may be held more firmly than these values and rates suggest.", "One of its paths starts from a minimum at about -5.3 eV in r²SCAN+rVV10, which lies below the bound molecule but wasn't counted as whole. A molecule that settles there is held more firmly, and may face higher barriers, than is given."]}}, "ZrO₂": {"cell": "1.33 nm², 126 atoms before the gas, 1×1 k-points and 540 eV", "doubts": ["Some of these results are doubtful; see the notes after them."], "whole_molecule": {"held_by": "2 bonds between its O and the face's Zr, 2 bonds between its Ru and the face's O and 1 hydrogen bond between its O and the face's H", "shortest_distances_Å": {"its O to the face's Zr": 2.18, "its Ru to the face's O": 2.12, "its O to the face's H": 1.83}, "its_most_stretched_bond": "Ru–O, by 7%", "bader_charge_of_the_bound_molecule_e": -0.38, "binding_energy_eV": {"r²SCAN+rVV10": -1.44, "rev-vdW-DF2": -1.08, "optB88-vdW": -1.22, "HSE06-D3(BJ)": -1.3, "spread": "0.36 eV (25%)"}, "vibrations": "calculated", "desorption": {"log10_prefactor_per_second_at_250_C": 17.4, "log10_rate_constant_per_second": {"r²SCAN+rVV10": [1.2, 4.3, 6.4], "rev-vdW-DF2": [5.5, 7.8, 9.3], "optB88-vdW": [3.9, 6.5, 8.2], "HSE06-D3(BJ)": [2.9, 5.7, 7.6], "spread": [4.3, 3.5, 2.9]}}}, "fastest_reaction_by_r²SCAN+rVV10_at_250_C": {"equation": "O–H* + RuO₄ → O–RuO₃(OH)*", "doubts": ["Some of these results are doubtful; see the notes after them."], "sort": "addition of the face's O–H to its oxo ligand", "lengths_at_its_top_Å": {"O–H, parting": 1.28, "H–O, forming": 1.16, "Ru–O, forming": 2.19}, "bader_charge_of_the_gas's_atoms_at_its_end_e": -0.63, "barrier_eV": {"r²SCAN+rVV10": 1.02, "rev-vdW-DF2": 0.95, "optB88-vdW": 0.98, "HSE06-D3(BJ)": 1.1, "spread": "0.15 eV (15%)"}, "top_eV": {"r²SCAN+rVV10": -0.43, "rev-vdW-DF2": -0.13, "optB88-vdW": -0.24, "HSE06-D3(BJ)": -0.2, "spread": "0.30 eV (70%)"}, "reaction_energy_eV": {"r²SCAN+rVV10": -1.24, "rev-vdW-DF2": -0.91, "optB88-vdW": -1.06, "HSE06-D3(BJ)": -1.11, "spread": "0.33 eV (27%)"}, "vibrations": "calculated", "log10_prefactor_per_second_at_250_C": 13.2, "notes_on_the_results": {"doubts": ["By r²SCAN+rVV10 at 250 °C its product mostly falls back, so its rate rests on the assumed further step, and would be higher if that is quicker."]}}, "log10_rate_of_the_fastest_reaction_per_site_per_second": {"r²SCAN+rVV10": [-2.1, -2.0, -3.5], "rev-vdW-DF2": [-3.0, -4.9, -6.2], "optB88-vdW": [-1.8, -3.5, -5.0], "HSE06-D3(BJ)": [-2.0, -3.0, -4.6], "spread": [1.2, 2.9, 2.7]}, "notes_on_the_results": {"doubts": ["The face has rearranged under the bound molecule, in that 1 of its Zr–O bonds parted. The binding includes that, and no barrier to it was searched for."]}}}, "co_reactant_on_the_clean_surface": {"Ru(0001)": {"cell": "1.01 nm², 64 atoms before the gas, 3×3 k-points and 510 eV", "doubts": ["Some of these results are doubtful; see the notes after them."], "whole_molecule": {"held_by": "2 bonds between its H and the face's Ru", "shortest_distances_Å": {"its H to the face's Ru": 1.7}, "its_most_stretched_bond": "H–H, by 28%", "bader_charge_of_the_bound_molecule_e": -0.07, "binding_energy_eV": {"r²SCAN+rVV10": -0.68, "rev-vdW-DF2": -0.51, "optB88-vdW": -0.43, "spread": "0.25 eV (37%)"}, "vibrations": "calculated", "desorption": {"log10_prefactor_per_second_at_250_C": 14.7, "log10_rate_constant_per_second": {"r²SCAN+rVV10": [7.1, 8.5, 9.5], "rev-vdW-DF2": [9.1, 10.2, 10.9], "optB88-vdW": [10.1, 11.0, 11.6], "spread": [3.0, 2.5, 2.1]}}}, "fastest_reaction_by_r²SCAN+rVV10_at_250_C": {"equation": "H₂ → H* + H*", "doubts": ["Some of these results are doubtful; see the notes after them."], "sort": "scission of its H–H bond", "lengths_at_its_top_Å": {"H–H, parting": 1.17}, "bader_charge_of_the_gas's_atoms_at_its_end_e": -0.56, "barrier_eV": {"r²SCAN+rVV10": 0.02, "rev-vdW-DF2": 0.03, "optB88-vdW": 0.04, "spread": "0.02 eV"}, "top_eV": {"r²SCAN+rVV10": -0.66, "rev-vdW-DF2": -0.48, "optB88-vdW": -0.38, "spread": "0.28 eV (42%)"}, "reaction_energy_eV": {"r²SCAN+rVV10": -1.38, "rev-vdW-DF2": -1.17, "optB88-vdW": -1.04, "spread": "0.34 eV (25%)"}, "vibrations": "calculated", "notes_on_the_results": {"doubts": ["By r²SCAN+rVV10 at 250 °C its H could return within a second, so its rate holds only if that H is carried off."]}}, "log10_rate_of_the_fastest_reaction_per_site_per_second": {"r²SCAN+rVV10": [6.3, 6.2, 6.2], "rev-vdW-DF2": [6.3, 6.2, 6.2], "optB88-vdW": [6.3, 6.2, 6.2], "spread": [0.0, 0.0, 0.0]}, "notes_on_the_results": {"doubts": ["The bound molecule has a bond far longer than in the gas (H–H, by 28%), so it's only loosely called whole."]}}}, "co_reactant_on_what_the_precursor_leaves_at_250_C": {"ZrO₂": {"the_fragment": "It's the product of O–H* + RuO₄ → O–RuO₃(OH)*. The fragment is taken as given. By r²SCAN+rVV10 at 250 °C and 10 Pa it forms at 10^3.8 s⁻¹ for each site, and falls back at 10^6.0 s⁻¹. ·H₂ marks a ligand that has taken up two hydrogens. An atom that is called the face's may be the fragment's.", "cell": "1.33 nm², 131 atoms before the gas, 1×1 k-points and 540 eV", "whole_molecule": {"held_by": "no bond or hydrogen bond, going by distances", "shortest_distances_Å": {"its H to the face's Zr": 2.82}, "bader_charge_of_the_bound_molecule_e": 0.0, "binding_energy_eV": {"r²SCAN+rVV10": -0.1, "rev-vdW-DF2": -0.07, "optB88-vdW": -0.1, "HSE06-D3(BJ)": -0.11, "spread": "0.04 eV (40%)"}, "vibrations": "calculated", "desorption": {"log10_rate_constant_per_second": {"r²SCAN+rVV10": ["at once", "at once", "at once"], "rev-vdW-DF2": ["at once", "at once", "at once"], "optB88-vdW": ["at once", "at once", "at once"], "HSE06-D3(BJ)": ["at once", "at once", "at once"]}}}, "fastest_reaction_by_r²SCAN+rVV10_at_250_C": {"equation": "RuO₃(OH)* + H₂ → (RuO₃(OH)·H₂)*, with its H–H bond parted", "sort": "addition of its H–H to the fragment's oxygen", "lengths_at_its_top_Å": {"H–H, parting": 0.8, "H–O, forming": 1.71}, "bader_charge_of_the_gas's_atoms_at_its_end_e": 1.15, "barrier_eV": {"r²SCAN+rVV10": 0.17, "rev-vdW-DF2": 0.12, "optB88-vdW": 0.17, "HSE06-D3(BJ)": 0.12, "spread": "0.05 eV (29%)"}, "top_eV": {"r²SCAN+rVV10": 0.06, "rev-vdW-DF2": 0.06, "optB88-vdW": 0.08, "HSE06-D3(BJ)": 0.01, "spread": "0.07 eV"}, "reaction_energy_eV": {"r²SCAN+rVV10": -3.28, "rev-vdW-DF2": -2.84, "optB88-vdW": -2.83, "HSE06-D3(BJ)": -4.13, "spread": "1.30 eV (40%)"}, "vibrations": "calculated", "log10_prefactor_per_second_at_250_C": 11.3}, "log10_rate_of_the_fastest_reaction_per_site_per_second": {"r²SCAN+rVV10": [2.5, 2.7, 2.9], "rev-vdW-DF2": [2.5, 2.8, 2.9], "optB88-vdW": [2.3, 2.6, 2.8], "HSE06-D3(BJ)": [3.1, 3.2, 3.3], "spread": [0.8, 0.6, 0.5]}, "other_reactions": [{"equation": "RuO₃(OH)* + H₂ → RuHO₃* + H₂O", "r²SCAN+rVV10": {"top_eV": 1.09, "reaction_energy_with_the_by_product_in_the_gas_eV": 1.1, "the_same_with_the_product_settled_to_a_lower_form_which_the_rates_do_not_use_eV": 0.38}}]}}, "comparison": {"about": "These are calculated steps on ideal slabs, and no forecast of whether or where a film grows, even where the methods agree. A rule that we built on such steps called 22 of 50 published cases of selective deposition rightly (44%), where always saying “no selectivity” gets 25. What follows comes from the same states as the rates above. The precursor's uptake is how often an empty site gains it for at least a second. Where the bound molecule stays that long, every collision is assumed to count, less any that a calculated saddle before that state turns back. Otherwise it's the collisions times the chance of its likeliest reaction that leaves its central atom there. It has a range where a product can fall back or carry that atom off, or where the whole molecule, if it ignored its neighbours, would fill most sites but leaves within a second, as the further step that uses that state up takes a second or no time. Where r²SCAN+rVV10 has a by-product leave within that second, its calculated exit is the further step, and gives no range.", "log10_of_the_precursor's_uptake_on_Ru(0001)_over_that_on_ZrO₂": {"r²SCAN+rVV10": ["0.0 to 3.3", "0.3 to 6.0", "0.7 to 7.7"], "rev-vdW-DF2": ["2.5 to 7.3", "2.8 to 9.2", "3.0 to 10.4"], "optB88-vdW": ["0.0 to 5.5", "1.8 to 7.7", "2.1 to 9.2"], "spread": [4.0, 3.2, 2.7]}, "at_250_C": "By r²SCAN+rVV10, on Ru(0001) the precursor binds by 4.8 eV and stays, and is assumed to be taken up at every collision, which is an upper limit, as any barrier on its way in is left out. On ZrO₂ the precursor is taken up by reacting (O–H* + RuO₄ → O–RuO₃(OH)*), at about 10^-2 s⁻¹, or at about 10^4 s⁻¹ if that product, which can fall back, is used up at once. Its calculated uptake is left undecided between the two by r²SCAN+rVV10, but at least tenfold faster on Ru(0001) by rev-vdW-DF2 and optB88-vdW."}}